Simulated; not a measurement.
{"step": "RuCl4* + B* → RuCl3* + BCl*", "face": "Ru(0001)", "about": "Part of a network of reactions for the thermal atomic layer deposition of Ru on itself. The slab was cut from the crystal at rev-vdW-DF2's lattice (a = 2.711, c = 4.276 Å), and is 6.4 Å thick, with its lowest 50% of atoms held. In rev-vdW-DF2's tests of this slab with Cl, CO and an adatom, a finer k-mesh than the energies' moved an energy of adsorption by up to 0.01 eV (0.5%), a wider cell (where the site was the same) by 0.01 eV (0.6%), and more held layers by 0.07 eV (3.3%), where the percentages are of those energies' mean size.", "method": "Plane-wave PAW DFT in our DFT code. rev-vdW-DF2 made the structures and vibrations, from starts that learned potentials proposed, and r²SCAN+rVV10, optB88-vdW and RPBE are single points on those structures. optB88-vdW is close kin to rev-vdW-DF2, so their agreement shows little, and RPBE has no dispersion, so it binds large fragments too weakly. A star marks what is adsorbed. Each fragment is alone in its cell on a clean face, where a film that grows is crowded and rough. Energies are electronic, with no zero-point energy unless they say so. The slab is Ru64, with its lowest 32 atoms held, in a cell of 1.02 nm² by 22.5 Å, with a dipole correction. Its k-mesh is 2×2 shifted for structures and 3×3 shifted for energies, which are extrapolated from a Gaussian smearing of 0.2 eV. Each energy had a search for lower electronic states. rev-vdW-DF2's also tested for a magnet, and the other methods have spin only where it found one. Wavenumbers are with the slab held still, so by the reduced mass the stretch of a bond to one of its atoms is too low, by up to about half where that atom is much the lighter. Reactants and products are each at their lowest found, and apart, from runs that aren't among those timed here. For a metal complex that any cycle doses, a whole silane, H2, O2, O3 and N2O, that is only among the forms in which it lands from the gas. Atoms count as bonded within 1.22 times the sum of their covalent radii plus 0.1 Å, and hollows of different stacking aren't told apart.", "search": "The learned potential PET-MAD began 18 scans and 40 guesses with the bonds half made, and refined the lowest, which it also tried at 24 other places. Another learned potential climbed from 32 copies of the lowest tops. DFT tried 2 of the lowest paths, and a lower one may exist. Moves between sites and conformers are taken to be faster than the step. One calculator jumped between all these structures, which is the likely cause of any warning on its trajectory's energy.", "known_errors": ["Against 15 barriers of small molecules on Ru, Rh, Ir and NiAl, derived from measurements (three are those of functionals that match molecular beams, one of them RPBE), the mean absolute error was 0.41 eV (46% of the mean size) in rev-vdW-DF2, 0.50 (55%) in r²SCAN+rVV10, 0.35 (39%) in optB88-vdW and 0.16 (18%) in RPBE. On average rev-vdW-DF2 put the 7 from the gas 0.56 eV (77%) too low, the 5 splittings on the surface 0.29 eV (31%) too low and the 3 recombinations 0.28 eV (22%) too high. In rev-vdW-DF2, 29 differences between them of over 0.2 eV (0.87 on average) were 58% off, and 86% had the right sign. So rev-vdW-DF2 missed our pass mark (0.2 eV and 25%, with differences under 50% off and 85% right in sign). RPBE met it. Trends between faces are barely tested. No measured case had a halogen, a precursor or a large ligand, or was on Mo or a silicide.", "In all 26 whole reactions that were checked against tabulated enthalpies (of metal halides, carbonyls and RuO₄), all four methods put the way from the gaseous precursor to the film too far uphill, by a mean 1.6 to 1.9 eV a molecule (47% to 57% of the mean size). Their spread doesn't show this error, and how it's shared among the steps is unknown.", "A random 162 steps were searched again on PET-MAD alone, about three times as hard and from another seed. In rev-vdW-DF2 its top was over 0.1 eV lower (about 14% of a typical barrier) in 24, and that much higher in 11. Only 10 of the lower ones were converged saddles that lead to the products, and those were at most 0.5 eV lower.", "As a test of the program alone, VASP made r²SCAN+rVV10 single points on the same structures for 1099 steps of smaller fragments without spin. Its barriers differed from our DFT code's by a mean 0.004 eV (0.6% of their mean size), and by at most 0.03."], "outcome": "The top is a saddle that was converged on DFT's forces, with a negative curvature along its mode. DFT relaxations from its two sides gave the structures before and after it. Those could stop at 0.05 eV/Å, so either may be a shelf and no true minimum. It's the highest point of a path of several stages, not all of which DFT followed.", "top_above_the_reactants_eV": {"rev-vdW-DF2": 0.64, "r²SCAN+rVV10": 0.7, "optB88-vdW": 0.64, "RPBE": 0.63, "range": "0.07 eV, 11% of their mean size (0.06 eV without RPBE)"}, "reaction_energy_eV": {"rev-vdW-DF2": 0.29, "r²SCAN+rVV10": 0.57, "optB88-vdW": 0.24, "RPBE": -0.11, "range": "0.68 eV, 225% of their mean size (0.33 eV without RPBE)", "signs": "differ, but only by RPBE's"}, "rates": {"about": "By transition-state theory, at kT/h over the highest in free energy of the top and the two sides, with no tunnelling, diffusion or count of equivalent paths. Where two fragments meet, a constant is per site, and is to be multiplied by both coverages. The adsorbate's atoms vibrate harmonically on a rigid slab, with imaginary modes and those under 50 cm⁻¹ raised to that, which understates the entropy of what is loosely bound.", "°C": [200, 300, 400], "forward": {"rev-vdW-DF2_zero_point_change_to_the_top_eV": -0.02, "rev-vdW-DF2_prefactor_over_the_top_at_300_°C_per_s": "3.7e+12", "log10_rate_constant_per_s": {"rev-vdW-DF2": [5.9, 7.1, 7.9], "r²SCAN+rVV10": [5.3, 6.6, 7.5], "optB88-vdW": [6.0, 7.2, 8.0], "RPBE": [6.1, 7.2, 8.0], "range": [0.8, 0.6, 0.5], "range_without_RPBE": [0.7, 0.6, 0.5]}}, "backward": {"rev-vdW-DF2_zero_point_change_to_the_top_eV": 0.01, "rev-vdW-DF2_prefactor_over_the_top_at_300_°C_per_s": "7.7e+10", "log10_rate_constant_per_s": {"rev-vdW-DF2": [7.0, 7.6, 8.1], "r²SCAN+rVV10": [9.4, 9.6, 9.8], "optB88-vdW": [6.6, 7.3, 7.8], "RPBE": [3.0, 4.3, 5.3], "range": [6.4, 5.3, 4.5], "range_without_RPBE": [2.8, 2.3, 2.0]}}}, "in_rev-vdW-DF2": {"apart": {"RuCl4*": "Ru to 3 Ru; Cl to 1 Ru (×2); Cl to 2 Ru (×2)", "B*": "B to 3 Ru", "RuCl3*": "Ru to 3 Ru; Cl to 1 Ru (×2); Cl to 2 Ru", "BCl*": "B to 3 Ru"}, "along_the_path": {"before": {"eV_against_the_top_on_the_structures_mesh": -0.48, "parting_Ru1–Cl3_Å": 2.39, "forming_Cl3–B6_Å": 3.39, "bonded": "Ru to 3 Ru; Cl to 1 Ru (×2); Cl to 2 Ru (×2); B to 3 Ru"}, "top": {"eV_against_the_top_on_the_structures_mesh": 0.0, "parting_Ru1–Cl3_Å": 2.51, "forming_Cl3–B6_Å": 2.12, "bonded": "Ru to 1 Ru; Cl to 1 Ru (×2); Cl to 2 Ru (×2); B to 3 Ru"}, "after": {"eV_against_the_top_on_the_structures_mesh": -0.68, "parting_Ru1–Cl3_Å": 2.46, "forming_Cl3–B6_Å": 1.84, "bonded": "Ru to 3 Ru; Cl to 1 Ru; Cl to 2 Ru (×2); B to 3 Ru"}}, "at_the_top": {"bonds_to_the_slab_Å": {"Ru1–Ru(s)": [2.34], "Cl2–Ru(s)": [2.43], "Cl3–Ru(s)": [2.57], "Cl4–Ru(s)": [2.49, 2.62], "Cl5–Ru(s)": [2.49, 2.59], "B6–Ru(s)": [2.03, 2.05, 2.08]}, "own_bonds_Å": {"Ru1–Cl2": 2.36, "Ru1–Cl3": 2.51, "Ru1–Cl4": 2.39, "Ru1–Cl5": 2.37, "Cl3–B6": 2.12}, "bader_charge_e": -0.97, "bader_charges_e": {"Ru1": 0.62, "Cl2": -0.43, "Cl3": -0.46, "Cl4": -0.45, "Cl5": -0.43, "B6": 0.18}, "work_function_eV": {"clean": 5.3, "with_it": 5.04}, "d_band_centre_of_the_bonded_atoms_when_clean_eV": -1.46, "largest_move_of_a_slab_atom_Å": 0.11, "wavenumbers_cm-1": "85i 55 73 97 132 144 153 179 191 193 199 210 242 262 276 377 440 502", "structure_Å": "Ru1 0.00 0.00 2.29; Cl2 -1.16 2.04 2.42; Cl3 1.25 -2.15 2.61; Cl4 2.05 1.23 2.17; Cl5 -2.08 -1.13 2.18; B6 1.22 -3.81 1.29; Ru(s) -0.11 0.12 -0.04; Ru(s) -1.47 2.48 0.04; Ru(s) 1.26 -2.14 0.05; Ru(s) 1.27 2.48 0.01; Ru(s) 2.63 0.15 0.01; Ru(s) -1.52 -2.23 0.01; Ru(s) -2.85 0.08 0.02; Ru(s) -0.19 -4.61 0.06; Ru(s) 2.67 -4.59 0.07"}}, "run_times": ["a search for a fragment's poses with the learned potential PET-MAD (69 atoms): 851 s on 16 vCPUs (AMD EPYC).", "a search for a step's saddles with the learned potential PET-MAD (70 atoms): 2,412 s on 16 vCPUs (Intel Xeon).", "rev-vdW-DF2 search for a saddle and its ends in our DFT code, with the learned potential PET-MAD choosing the steps, 2 runs (70 atoms): 1,013 to 5,956 s each on 16 vCPUs (AMD EPYC, Intel Xeon).", "rev-vdW-DF2 relaxation of a slab in our DFT code (64 atoms): 29 s on 16 vCPUs (AMD EPYC).", "rev-vdW-DF2 single point on a slab in our DFT code, with a search for lower electronic states, 3 runs (64 to 70 atoms): 16 to 310 s each on 16 vCPUs (AMD EPYC).", "r²SCAN+rVV10 single point on a slab in our DFT code, with a search for lower electronic states, 2 runs (64 to 70 atoms): 130 to 469 s each on 16 vCPUs (AMD EPYC, Intel Xeon).", "optB88-vdW single point on a slab in our DFT code, with a search for lower electronic states, 2 runs (64 to 70 atoms): 32 to 49 s each on 16 vCPUs (AMD EPYC).", "RPBE single point on a slab in our DFT code, with a search for lower electronic states, 2 runs (64 to 70 atoms): 24 to 44 s each on 16 vCPUs (AMD EPYC).", "searches for saddles and their ends with a learned potential, and not DFT (70 atoms): 31 s on one shared H100.", "rev-vdW-DF2 force constants of an adsorbate by finite differences in our DFT code (70 atoms): 1,050 s on 16 vCPUs (Intel Xeon)."]}